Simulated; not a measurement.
{"formula": "Sr2Ag3Zn4Ga", "space_group": "P-4m2", "property": "relaxed structure and formation energy", "method": {"name": "r²SCAN", "program": "dft", "known_error": "On alloys and other crystals with few anions or none in our tests, it missed measured formation enthalpies by 0.05 eV per atom and volumes by 1.5% on average. Its competing phases and elements may have used any of our builds. Put on one zero, their energies agreed within 0.13 meV per atom in nine of ten, but about one magnetic run in fifty ended in another state."}, "notes": ["A learned potential took the relaxation's first steps, and DFT finished it. No distortion of lower symmetry was looked for, except any that an order of spins or orbitals brings, so the crystal may be unstable against one.", "The hull is built from a list of measured and predicted phases of these elements, in the same method. Most of those were relaxed by a learned potential and then loosely by DFT, which in a few left the potential's cell as it was.", "In our tests the cohesive energies of 22 transition metals missed by 0.4 eV per atom on average, and a compound carries its elements' errors in proportion.", "The states at the Fermi level are averaged over about 0.1 eV.", "A label such as Ag1 counts that element's sites, in the structure's order.", "The formation energy is relative to fcc Sr (ferromagnetic in r²SCAN, unlike the real metal; the moments lower that metal by about 8 meV per Sr atom), fcc Ag, hcp Zn and α-Ga.", "Our list of phases has no other structure of this formula, so none was compared."], "structure": {"cell": {"a": 4.455, "c": 10.782}, "sites": [["Sr", "2g", 0, 0.5, 0.2462], ["Ag", "1a", 0, 0, 0], ["Ag", "2g", 0, 0.5, 0.6311], ["Zn", "1c", 0.5, 0.5, 0.5], ["Zn", "1d", 0, 0, 0.5], ["Zn", "2g", 0, 0.5, 0.8738], ["Ga", "1b", 0.5, 0.5, 0]], "relaxed_in": "r²SCAN", "before_relaxation": {"source": "a calculated one from the Alexandria database", "space_group": "P-4m2", "cell": {"a": 4.481, "c": 11.028}, "sites": [["Sr", "2g", 0, 0.5, 0.2468], ["Ag", "1a", 0, 0, 0], ["Ag", "2g", 0, 0.5, 0.633], ["Zn", "1c", 0.5, 0.5, 0.5], ["Zn", "1d", 0, 0, 0.5], ["Zn", "2g", 0, 0.5, 0.8719], ["Ga", "1b", 0.5, 0.5, 0]]}}, "values": {"formation_energy_eV_per_atom": -0.24, "energy_above_hull_meV_per_atom": 53, "cohesive_energy_eV_per_atom": 2.33, "band_gap_eV": 0.0, "states_at_fermi_level_per_eV_per_atom": 0.46, "unenhanced_sommerfeld_coefficient_mJ_per_K2_per_mol_of_atoms": 1.09, "density_g_per_cm3": 6.44, "volume_Å3_per_atom": 21.4, "magnetic_order": "none", "dimensions_of_bonding": 3, "is_polar": false, "nearest_neighbours_Å": {"Ag–Zn": 2.61, "Zn–Ga": 2.61, "Sr–Zn": 3.41}, "neighbours": {"Sr": "8 Zn (4 at 3.41 and 4 at 3.53 Å), 6 Ag (4 at 3.42 and 2 at 3.47 Å) and 2 Ga at 3.47 Å", "Ag1": "4 Zn at 2.61 Å, 4 Ga at 3.15 Å and 4 Sr at 3.47 Å [distorted cuboctahedron]", "Ag2": "5 Zn (1 at 2.62 and 4 at 2.64 Å) and 4 Sr at 3.42 Å", "Zn1 and Zn2": "4 Ag at 2.64 Å, 4 Zn at 3.15 Å and 4 Sr at 3.53 Å [distorted cuboctahedron]", "Zn3": "3 Ag (2 at 2.61 and 1 at 2.62 Å), 2 Ga at 2.61 Å and 4 Sr at 3.41 Å", "Ga": "4 Zn at 2.61 Å, 4 Ag at 3.15 Å and 4 Sr at 3.47 Å [distorted cuboctahedron]"}, "lowest_mixture_of_other_formulas": [{"formula": "Sr4Zn51", "space_group": "R-3", "share_of_atoms": 0.349, "formation_energy_eV_per_atom": -0.219, "structure_is_from": "the Materials Project"}, {"formula": "Sr2Ag6Zn3", "space_group": "R-3c", "share_of_atoms": 0.279, "formation_energy_eV_per_atom": -0.226, "structure_is_by_analogy": true}, {"formula": "SrAg2", "space_group": "Imma", "share_of_atoms": 0.221, "formation_energy_eV_per_atom": -0.287, "structure_is_from": "the Materials Project"}, {"formula": "SrGa2", "space_group": "P6/mmm", "share_of_atoms": 0.15, "formation_energy_eV_per_atom": -0.602, "structure_is_from": "the Materials Project"}], "energy_above_that_mixture_meV_per_atom": 53}, "notes_on_the_results": {"notes": ["No lower state came from starting with parallel spins."]}, "run_times": {"relaxation_and_ground_state": ["The learned potential PET-MAD, first guess at the structure, which DFT may not use (10 atoms): 17 s on 4 vCPUs (AMD EPYC).", "r²SCAN single point, 5 runs (10 atoms): from 10 s (144 k-points, light settings) to 27 s (384 k-points) on 4 vCPUs (AMD EPYC), summing to 96 s.", "r²SCAN relaxation, 2 runs (10 atoms): 11 s (196 k-points, 4 steps) and 15 s (384 k-points, 5 steps) on 16 vCPUs (AMD EPYC).", "r²SCAN single point with band energies (10 atoms, 200 k-points, bands at 121 k-points): 15 s on 16 vCPUs (AMD EPYC).", "Together these used 18 vCPU-minutes."]}}